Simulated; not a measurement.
{"material": "amorphous Sc₀.₆Si₀.₄O₁.₀₃N₀.₄₄ on SiGe₃", "family": "amorphous insulators on silicon, germanium and other cubic channels", "design": {"channel": "SiGe3", "host": "Sc", "guest": "Si", "share": 0.4, "nitrogen": 0.3}, "what": "one periodic stack of amorphous Sc₀.₆Si₀.₄O₁.₀₃N₀.₄₄ and SiGe₃(001), with two interfaces", "formula": "Sc33Ge64N29O66Si46", "method": "A stack is periodic, with two abrupt interfaces on SiGe₃(001), and has no native oxide, interlayer, hydrogen or fixed charge. The insulator has just enough extra anions to take the electrons of the faces' cut bonds. The channel is an unstrained, ordered cell of eight atoms, and not a random alloy. The insulator was melted and quenched between the faces by the learned potential PET-MAD, with every mass set to 25 u, under restraints that keep the channel whole, its back bonds free of anions, the anions apart and the film unpolarised. Then r²SCAN relaxed it for up to about eight steps at one k-point, with the channel's inner planes held, and lined up the two sides by the potentials at their atoms. The insulator's edges are medians over 6 cells of the glass alone, which PET-MAD quenched and r²SCAN relaxed. They are from PBE0 with 1/ε∞ of exact exchange, in one snapshot of PET-MAD's zero-point and 300 K vibrations. The channel's edges are HSE06's at r²SCAN's lattice, with the valence edge raised as spin–orbit coupling raises r²SCAN's. The code is our DFT code, but for the channel's lattice and spin–orbit shift and the glass's ε∞, which are VASP's.", "check_against_measurements": {"summary": "This method failed its check, against internal photoemission from one group on 12 channels and photoemission from seven groups on silicon. Between channels, a change in the insulator's conduction edge over the channel's valence edge was 0.68 eV off (root mean square), where 0.5 was allowed and predicting no change gives 0.70. A change of insulator was 0.69 eV off for electrons, against 0.64, and 0.87 for holes, against 0.92. Without silica, both were about twice as far off as predicting no change. Against internal photoemission, the conduction edges of insulators other than silica lay 0.5 eV too low on silicon, on average, and 0.5 eV too high on germanium. Barriers for holes were 0.7 eV too high on average, and Al₂O₃'s and HfO₂'s on silicon 0.9 to 2.3 eV too high. Nine of the alloy channels weren't compared, SiGe among them. The channel's gap, which the barrier for electrons subtracts, is unchecked, as are the density, the permittivity and the bonds.", "properties": {}}, "caveats": ["The potential feels no long-range field, and it sets where the ions near the interface end up, and so the interface's dipole. Melting eight pairs again in r²SCAN moved their mean barriers by up to 0.7 eV, and the standard errors leave that out.", "A stack has a gap if r²SCAN gives it over 0.3 eV at its one k-point. The others are averaged in, and the mean is unsound if they are the majority.", "By our own rule, a cell is partly crystallised if its cations' strongest Bragg peak is over half a perfect crystal's. Glassy ones have 0.15 to 0.4 of it, and some lie between.", "The hybrid's gaps of these glasses can miss those of real films by about 2 eV either way. Silica's is 9.9 eV against a measured 8.9 (Afanas'ev and Stesmans, 2000)."], "this_stack": {"electron_barrier_ev": 3.214, "hole_barrier_ev": 1.254, "r2scan_gap_at_one_k_point_ev": 0.022}, "mean_of_all_stacks": {"electron_barrier_ev": 2.571, "hole_barrier_ev": 1.9, "percent_with_a_gap": 70.0}, "partly_crystallised": false, "strongest_bragg_peak_of_the_cations": 0.164, "mean_atom_of_the_channel_faces": {"bonds_to_insulator_anions": 1.688, "bonds_to_insulator_cations": 0.125, "bonds_along_the_face": 0.25, "share_with_under_four_bonds": 0.125}, "largest_force_left_ev_angstrom": 0.092, "quench_ps": 13.8, "structure_from_learned_potential": {"lattice_angstrom": [[11.229, 0.0, 0.0], [0.0, 11.229, 0.0], [0.0, 0.0, 32.134]], "sites_fractional": [["Ge", 0.9821, 0.9751, 0.4353], ["Ge", 0.2852, 0.2955, 0.4389], ["Ge", 0.0133, 0.5073, 0.4219], ["Ge", 0.2267, 0.743, 0.4322], ["Ge", 0.5155, 0.0129, 0.4413], ["Ge", 0.7242, 0.2327, 0.4469], ["Ge", 0.4488, 0.4576, 0.4399], ["Ge", 0.7755, 0.7708, 0.4388], ["Ge", 0.3718, 0.1274, 0.3976], ["Ge", 0.3703, 0.6174, 0.3942], ["Ge", 0.863, 0.1242, 0.3968], ["Ge", 0.8649, 0.629, 0.3862], ["Si", 0.141, 0.37, 0.3883], ["Si", 0.126, 0.8841, 0.3886], ["Si", 0.6199, 0.3739, 0.3985], ["Si", 0.6279, 0.8787, 0.3961], ["Si", 0.2531, 0.0058, 0.3502], ["Si", 0.2515, 0.5011, 0.3472], ["Si", 0.7481, 0.9986, 0.3508], ["Si", 0.7399, 0.4939, 0.3507], ["Ge", 0.998, 0.2457, 0.3518], ["Ge", 0.0017, 0.7547, 0.3475], ["Ge", 0.5013, 0.2504, 0.3521], ["Ge", 0.5022, 0.7497, 0.353], ["Ge", 0.1264, 0.1236, 0.3058], ["Ge", 0.3736, 0.3764, 0.3058], ["Ge", 0.1264, 0.6236, 0.3058], ["Ge", 0.3736, 0.8764, 0.3058], ["Ge", 0.6264, 0.1236, 0.3058], ["Ge", 0.8736, 0.3764, 0.3058], ["Ge", 0.6264, 0.6236, 0.3058], ["Ge", 0.8736, 0.8764, 0.3058], ["Ge", 0.0014, 0.9986, 0.2611], ["Ge", 0.2486, 0.2514, 0.2611], ["Ge", 0.0014, 0.4986, 0.2611], ["Ge", 0.2486, 0.7514, 0.2611], ["Ge", 0.5014, 0.9986, 0.2611], ["Ge", 0.7486, 0.2514, 0.2611], ["Ge", 0.5014, 0.4986, 0.2611], ["Ge", 0.7486, 0.7514, 0.2611], ["Ge", 0.3736, 0.1236, 0.2174], ["Ge", 0.3736, 0.6236, 0.2174], ["Ge", 0.8736, 0.1236, 0.2174], ["Ge", 0.8736, 0.6236, 0.2174], ["Si", 0.1264, 0.3764, 0.2174], ["Si", 0.1264, 0.8764, 0.2174], ["Si", 0.6264, 0.3764, 0.2174], ["Si", 0.6264, 0.8764, 0.2174], ["Si", 0.2486, 0.9986, 0.1747], ["Si", 0.2486, 0.4986, 0.1747], ["Si", 0.7486, 0.9986, 0.1747], ["Si", 0.7486, 0.4986, 0.1747], ["Ge", 0.0014, 0.2514, 0.1747], ["Ge", 0.0014, 0.7514, 0.1747], ["Ge", 0.5014, 0.2514, 0.1747], ["Ge", 0.5014, 0.7514, 0.1747], ["Ge", 0.1264, 0.1236, 0.131], ["Ge", 0.3736, 0.3764, 0.131], ["Ge", 0.1264, 0.6236, 0.131], ["Ge", 0.3736, 0.8764, 0.131], ["Ge", 0.6264, 0.1236, 0.131], ["Ge", 0.8736, 0.3764, 0.131], ["Ge", 0.6264, 0.6236, 0.131], ["Ge", 0.8736, 0.8764, 0.131], ["Ge", 0.9946, 0.9992, 0.0888], ["Ge", 0.2536, 0.2536, 0.0875], ["Ge", 0.0064, 0.4957, 0.0839], ["Ge", 0.2429, 0.7635, 0.0887], ["Ge", 0.4981, 0.9978, 0.0859], ["Ge", 0.7416, 0.2619, 0.0846], ["Ge", 0.4874, 0.5059, 0.0821], ["Ge", 0.7563, 0.749, 0.0843], ["Ge", 0.3641, 0.1206, 0.0427], ["Ge", 0.3654, 0.6636, 0.0385], ["Ge", 0.8773, 0.1288, 0.0462], ["Ge", 0.881, 0.6188, 0.0369], ["Si", 0.1437, 0.3774, 0.041], ["Si", 0.1243, 0.8891, 0.0451], ["Si", 0.6139, 0.3818, 0.0376], ["Si", 0.6217, 0.869, 0.0433], ["Si", 0.1982, 0.0444, 0.0025], ["Si", 0.2267, 0.4984, 0.9825], ["Si", 0.7164, 0.0319, 0.0128], ["Si", 0.7099, 0.5324, 0.9951], ["Ge", 0.0467, 0.2105, 0.0094], ["Ge", 0.0548, 0.7353, 0.9979], ["Ge", 0.5104, 0.2159, 0.9976], ["Ge", 0.5084, 0.7622, 0.9869], ["N", 0.2274, 0.0093, 0.9526], ["Si", 0.1842, 0.1695, 0.7068], ["Sc", 0.8763, 0.6903, 0.8246], ["O", 0.1179, 0.903, 0.8846], ["Sc", 0.6143, 0.6211, 0.8507], ["O", 0.583, 0.8915, 0.6397], ["N", 0.835, 0.4543, 0.5494], ["N", 0.068, 0.7884, 0.9446], ["O", 0.2723, 0.8116, 0.7348], ["N", 0.0302, 0.7403, 0.5385], ["O", 0.1139, 0.2558, 0.9006], ["O", 0.3677, 0.8144, 0.5525], ["Sc", 0.695, 0.5565, 0.6513], ["O", 0.9852, 0.6219, 0.6856], ["O", 0.8272, 0.9742, 0.6553], ["O", 0.1287, 0.4942, 0.9452], ["O", 0.835, 0.223, 0.6786], ["O", 0.7676, 0.6803, 0.4845], ["Sc", 0.9657, 0.9222, 0.5324], ["N", 0.9076, 0.3852, 0.8976], ["Sc", 0.4602, 0.399, 0.9214], ["N", 0.6974, 0.8847, 0.7348], ["Si", 0.9924, 0.5551, 0.7323], ["O", 0.7563, 0.3934, 0.7854], ["O", 0.6266, 0.1511, 0.6705], ["N", 0.6273, 0.1137, 0.9861], ["Sc", 0.1722, 0.6337, 0.8131], ["Sc", 0.152, 0.4301, 0.8798], ["N", 0.9259, 0.4171, 0.7275], ["Si", 0.731, 0.8624, 0.7848], ["Si", 0.7932, 0.4862, 0.7469], ["Si", 0.1676, 0.3817, 0.5205], ["N", 0.7338, 0.1725, 0.5982], ["N", 0.1811, 0.4197, 0.8163], ["O", 0.6154, 0.1214, 0.4612], ["O", 0.3611, 0.4788, 0.9673], ["O", 0.1257, 0.2547, 0.7439], ["Sc", 0.3922, 0.8115, 0.782], ["O", 0.5492, 0.5183, 0.8073], ["Sc", 0.3965, 0.1478, 0.8153], ["O", 0.5847, 0.5577, 0.5611], ["O", 0.9989, 0.2751, 0.8103], ["N", 0.0593, 0.5389, 0.5879], ["Sc", 0.3824, 0.2709, 0.5877], ["O", 0.9113, 0.123, 0.908], ["Sc", 0.2853, 0.6305, 0.7206], ["O", 0.6923, 0.9679, 0.819], ["N", 0.7715, 0.5031, 0.9499], ["Sc", 0.9492, 0.454, 0.9574], ["N", 0.7789, 0.2862, 0.4947], ["O", 0.3119, 0.2364, 0.6985], ["O", 0.3315, 0.3511, 0.8839], ["Sc", 0.4915, 0.7178, 0.5896], ["Sc", 0.5924, 0.7841, 0.689], ["O", 0.5446, 0.6509, 0.646], ["Si", 0.1349, 0.2855, 0.7953], ["Si", 0.3341, 0.721, 0.8737], ["O", 0.1889, 0.5161, 0.5046], ["Si", 0.0169, 0.7873, 0.8904], ["Sc", 0.3601, 0.4574, 0.8216], ["Si", 0.4636, 0.4972, 0.5425], ["O", 0.2678, 0.0115, 0.5186], ["O", 0.465, 0.5146, 0.4913], ["O", 0.6093, 0.6327, 0.9975], ["Sc", 0.8674, 0.0208, 0.8638], ["O", 0.4388, 0.1163, 0.5972], ["N", 0.2659, 0.7847, 0.4831], ["O", 0.1221, 0.5934, 0.7503], ["O", 0.8376, 0.9404, 0.5723], ["N", 0.6771, 0.5184, 0.7163], ["O", 0.324, 0.0711, 0.8697], ["Sc", 0.5201, 0.5377, 0.7443], ["N", 0.0219, 0.3397, 0.5306], ["Si", 0.1904, 0.8803, 0.929], ["Si", 0.9847, 0.6737, 0.585], ["O", 0.2124, 0.6597, 0.663], ["Si", 0.973, 0.9746, 0.7825], ["Sc", 0.8753, 0.25, 0.7716], ["Sc", 0.7327, 0.6396, 0.5453], ["Sc", 0.8688, 0.7819, 0.7176], ["Sc", 0.1392, 0.1259, 0.5215], ["O", 0.3752, 0.4689, 0.712], ["N", 0.9028, 0.8526, 0.4613], ["O", 0.2139, 0.6316, 0.0056], ["Sc", 0.2082, 0.9774, 0.8302], ["O", 0.6408, 0.7809, 0.5678], ["O", 0.0887, 0.1759, 0.6699], ["N", 0.9323, 0.4872, 0.4685], ["N", 0.2767, 0.793, 0.8316], ["O", 0.4976, 0.3551, 0.5509], ["O", 0.4342, 0.24, 0.9486], ["O", 0.3678, 0.3819, 0.636], ["Sc", 0.7603, 0.83, 0.6147], ["O", 0.2786, 0.582, 0.8691], ["O", 0.0933, 0.6478, 0.4392], ["O", 0.0439, 0.7645, 0.6203], ["O", 0.2181, 0.1736, 0.8097], ["N", 0.6238, 0.4215, 0.8842], ["O", 0.2278, 0.351, 0.5671], ["N", 0.0382, 0.6741, 0.8566], ["Sc", 0.8946, 0.0791, 0.6083], ["Sc", 0.2295, 0.4991, 0.612], ["O", 0.9185, 0.0717, 0.75], ["Sc", 0.2274, 0.6709, 0.5331], ["N", 0.8766, 0.6154, 0.7616], ["O", 0.0085, 0.0257, 0.8283], ["O", 0.3374, 0.6027, 0.7831], ["Sc", 0.6131, 0.3483, 0.8227], ["O", 0.0344, 0.058, 0.5662], ["O", 0.4674, 0.9313, 0.4849], ["Si", 0.8895, 0.385, 0.5042], ["Si", 0.7698, 0.4617, 0.8979], ["Si", 0.3442, 0.8926, 0.5101], ["N", 0.6816, 0.3849, 0.6305], ["O", 0.5717, 0.1641, 0.8329], ["N", 0.8372, 0.6677, 0.5954], ["Sc", 0.6895, 0.3366, 0.5675], ["O", 0.1115, 0.9312, 0.7731], ["O", 0.0334, 0.0369, 0.4828], ["O", 0.6917, 0.1498, 0.7597], ["O", 0.4772, 0.7018, 0.8749], ["O", 0.2992, 0.7894, 0.9177], ["O", 0.8856, 0.8427, 0.8816], ["O", 0.956, 0.3307, 0.6141], ["O", 0.7861, 0.5817, 0.8674], ["N", 0.2222, 0.2716, 0.4889], ["O", 0.4759, 0.7071, 0.7319], ["O", 0.1723, 0.4172, 0.6721], ["N", 0.0539, 0.837, 0.6997], ["Si", 0.6821, 0.1094, 0.8075], ["Si", 0.1629, 0.9032, 0.7258], ["N", 0.9698, 0.2818, 0.9672], ["O", 0.7988, 0.1672, 0.829], ["N", 0.355, 0.5716, 0.5694], ["Sc", 0.9628, 0.6715, 0.4852], ["Sc", 0.2811, 0.1757, 0.9127], ["Si", 0.3089, 0.3724, 0.6818], ["Si", 0.9691, 0.4198, 0.575], ["Si", 0.0816, 0.7239, 0.6664], ["Sc", 0.7576, 0.0578, 0.706], ["O", 0.3738, 0.9844, 0.7925], ["O", 0.758, 0.7305, 0.6727], ["O", 0.6882, 0.743, 0.8109], ["O", 0.2187, 0.0314, 0.7139], ["Sc", 0.586, 0.0584, 0.6178], ["N", 0.8847, 0.8532, 0.7863], ["Si", 0.7198, 0.248, 0.6463], ["Sc", 0.9983, 0.3248, 0.6731], ["Si", 0.9694, 0.2515, 0.9148], ["O", 0.4443, 0.3199, 0.7983]]}, "structure_after_r2scan": {"lattice_angstrom": [[11.229, 0.0, 0.0], [0.0, 11.229, 0.0], [0.0, 0.0, 32.134]], "sites_fractional": [["Ge", 0.9808, 0.9706, 0.4363], ["Ge", 0.2849, 0.2936, 0.4393], ["Ge", 0.0137, 0.5029, 0.4221], ["Ge", 0.2239, 0.7404, 0.433], ["Ge", 0.5135, 0.0085, 0.4411], ["Ge", 0.7219, 0.2278, 0.4469], ["Ge", 0.446, 0.4555, 0.4414], ["Ge", 0.7784, 0.7635, 0.4392], ["Ge", 0.3708, 0.1255, 0.3977], ["Ge", 0.3717, 0.6173, 0.3949], ["Ge", 0.8652, 0.1212, 0.3965], ["Ge", 0.8652, 0.6257, 0.3859], ["Si", 0.1416, 0.368, 0.3878], ["Si", 0.1252, 0.8824, 0.3886], ["Si", 0.6175, 0.3735, 0.3986], ["Si", 0.6286, 0.8743, 0.3966], ["Si", 0.2519, 0.0048, 0.3503], ["Si", 0.2518, 0.5015, 0.348], ["Si", 0.7477, 0.997, 0.3513], ["Si", 0.7387, 0.4915, 0.3507], ["Ge", 0.9977, 0.2457, 0.3515], ["Ge", 0.0009, 0.7532, 0.348], ["Ge", 0.5004, 0.2491, 0.3523], ["Ge", 0.5017, 0.7489, 0.3528], ["Ge", 0.1264, 0.1236, 0.3058], ["Ge", 0.3736, 0.3764, 0.3058], ["Ge", 0.1264, 0.6236, 0.3058], ["Ge", 0.3736, 0.8764, 0.3058], ["Ge", 0.6264, 0.1236, 0.3058], ["Ge", 0.8736, 0.3764, 0.3058], ["Ge", 0.6264, 0.6236, 0.3058], ["Ge", 0.8736, 0.8764, 0.3058], ["Ge", 0.0014, 0.9986, 0.2611], ["Ge", 0.2486, 0.2514, 0.2611], ["Ge", 0.0014, 0.4986, 0.2611], ["Ge", 0.2486, 0.7514, 0.2611], ["Ge", 0.5014, 0.9986, 0.2611], ["Ge", 0.7486, 0.2514, 0.2611], ["Ge", 0.5014, 0.4986, 0.2611], ["Ge", 0.7486, 0.7514, 0.2611], ["Ge", 0.3736, 0.1236, 0.2174], ["Ge", 0.3736, 0.6236, 0.2174], ["Ge", 0.8736, 0.1236, 0.2174], ["Ge", 0.8736, 0.6236, 0.2174], ["Si", 0.1264, 0.3764, 0.2174], ["Si", 0.1264, 0.8764, 0.2174], ["Si", 0.6264, 0.3764, 0.2174], ["Si", 0.6264, 0.8764, 0.2174], ["Si", 0.2486, 0.9986, 0.1747], ["Si", 0.2486, 0.4986, 0.1747], ["Si", 0.7486, 0.9986, 0.1747], ["Si", 0.7486, 0.4986, 0.1747], ["Ge", 0.0014, 0.2514, 0.1747], ["Ge", 0.0014, 0.7514, 0.1747], ["Ge", 0.5014, 0.2514, 0.1747], ["Ge", 0.5014, 0.7514, 0.1747], ["Ge", 0.1264, 0.1236, 0.131], ["Ge", 0.3736, 0.3764, 0.131], ["Ge", 0.1264, 0.6236, 0.131], ["Ge", 0.3736, 0.8764, 0.131], ["Ge", 0.6264, 0.1236, 0.131], ["Ge", 0.8736, 0.3764, 0.131], ["Ge", 0.6264, 0.6236, 0.131], ["Ge", 0.8736, 0.8764, 0.131], ["Ge", 0.9968, 0.9962, 0.0892], ["Ge", 0.256, 0.2503, 0.0876], ["Ge", 0.0075, 0.4927, 0.0838], ["Ge", 0.245, 0.76, 0.0885], ["Ge", 0.5016, 0.9957, 0.0864], ["Ge", 0.743, 0.2583, 0.0846], ["Ge", 0.4898, 0.503, 0.082], ["Ge", 0.7583, 0.7466, 0.0845], ["Ge", 0.3659, 0.1143, 0.0428], ["Ge", 0.3761, 0.6651, 0.0394], ["Ge", 0.8803, 0.1257, 0.0464], ["Ge", 0.8824, 0.6143, 0.0364], ["Si", 0.1456, 0.3745, 0.0414], ["Si", 0.1249, 0.8842, 0.0451], ["Si", 0.6171, 0.3791, 0.0373], ["Si", 0.6185, 0.8615, 0.0442], ["Si", 0.2008, 0.0367, 0.002], ["Si", 0.2276, 0.4967, 0.9825], ["Si", 0.7157, 0.0269, 0.0146], ["Si", 0.7141, 0.5284, 0.9942], ["Ge", 0.0506, 0.2059, 0.0087], ["Ge", 0.0591, 0.7285, 0.998], ["Ge", 0.5119, 0.213, 0.9979], ["Ge", 0.5134, 0.7566, 0.9845], ["N", 0.2292, 0.9996, 0.9522], ["Si", 0.1847, 0.1539, 0.7064], ["Sc", 0.8773, 0.6785, 0.8253], ["O", 0.1201, 0.8929, 0.8841], ["Sc", 0.615, 0.6067, 0.8498], ["O", 0.5685, 0.8756, 0.6356], ["N", 0.8373, 0.4451, 0.5499], ["N", 0.07, 0.7796, 0.9442], ["O", 0.2723, 0.7962, 0.7346], ["N", 0.0262, 0.7306, 0.5397], ["O", 0.1169, 0.2449, 0.9003], ["O", 0.3613, 0.8162, 0.5528], ["Sc", 0.7062, 0.5573, 0.649], ["O", 0.9836, 0.6076, 0.6856], ["O", 0.807, 0.9713, 0.6516], ["O", 0.1304, 0.4871, 0.9452], ["O", 0.8377, 0.2082, 0.6778], ["O", 0.7717, 0.6711, 0.4844], ["Sc", 0.9647, 0.9161, 0.5334], ["N", 0.908, 0.3746, 0.8974], ["Sc", 0.4605, 0.3934, 0.9216], ["N", 0.6961, 0.8736, 0.7343], ["Si", 0.9942, 0.5391, 0.7321], ["O", 0.7555, 0.378, 0.7834], ["O", 0.6244, 0.1455, 0.6719], ["N", 0.6305, 0.1119, 0.9874], ["Sc", 0.1725, 0.6218, 0.8127], ["Sc", 0.1567, 0.4177, 0.8795], ["N", 0.9284, 0.4015, 0.7271], ["Si", 0.7298, 0.8499, 0.7845], ["Si", 0.7973, 0.471, 0.7462], ["Si", 0.1669, 0.3791, 0.5206], ["N", 0.7294, 0.1735, 0.5984], ["N", 0.1832, 0.4063, 0.8156], ["O", 0.6123, 0.1182, 0.4604], ["O", 0.3622, 0.4757, 0.9678], ["O", 0.1254, 0.2392, 0.7432], ["Sc", 0.3945, 0.797, 0.7816], ["O", 0.5518, 0.5046, 0.8053], ["Sc", 0.3975, 0.1332, 0.8144], ["O", 0.5993, 0.521, 0.5599], ["O", 0.0011, 0.2619, 0.8104], ["N", 0.057, 0.5266, 0.5897], ["Sc", 0.3752, 0.2552, 0.5865], ["O", 0.9143, 0.1129, 0.9079], ["Sc", 0.2861, 0.6156, 0.7206], ["O", 0.6941, 0.9551, 0.8189], ["N", 0.7727, 0.495, 0.949], ["Sc", 0.9513, 0.4475, 0.956], ["N", 0.7776, 0.2799, 0.4946], ["O", 0.3123, 0.2213, 0.6975], ["O", 0.3341, 0.342, 0.8842], ["Sc", 0.4869, 0.7318, 0.5934], ["Sc", 0.5907, 0.7759, 0.6884], ["O", 0.5518, 0.6417, 0.6443], ["Si", 0.1367, 0.2714, 0.7949], ["Si", 0.3341, 0.7081, 0.8732], ["O", 0.1852, 0.5152, 0.5058], ["Si", 0.0191, 0.7773, 0.8903], ["Sc", 0.3619, 0.4454, 0.8208], ["Si", 0.4644, 0.4887, 0.5441], ["O", 0.2638, 0.0144, 0.5184], ["O", 0.4626, 0.5129, 0.4926], ["O", 0.6123, 0.628, 0.9937], ["Sc", 0.8665, 0.0099, 0.8645], ["O", 0.4407, 0.1045, 0.5973], ["N", 0.2575, 0.7851, 0.4841], ["O", 0.1237, 0.5779, 0.7497], ["O", 0.833, 0.9348, 0.571], ["N", 0.6847, 0.5091, 0.7139], ["O", 0.3253, 0.0605, 0.8692], ["Sc", 0.5237, 0.5242, 0.7428], ["N", 0.0224, 0.3303, 0.53], ["Si", 0.1924, 0.8698, 0.9286], ["Si", 0.982, 0.6614, 0.586], ["O", 0.2111, 0.6463, 0.6624], ["Si", 0.9719, 0.9599, 0.7822], ["Sc", 0.8774, 0.2349, 0.7722], ["Sc", 0.7316, 0.6261, 0.5447], ["Sc", 0.8695, 0.763, 0.7192], ["Sc", 0.1312, 0.1267, 0.5218], ["O", 0.3772, 0.4542, 0.711], ["N", 0.9044, 0.8465, 0.4612], ["O", 0.2126, 0.6306, 0.0048], ["Sc", 0.2094, 0.9637, 0.8298], ["O", 0.6353, 0.7639, 0.5659], ["O", 0.0907, 0.1605, 0.669], ["N", 0.9345, 0.4783, 0.4685], ["N", 0.2778, 0.7802, 0.831], ["O", 0.4854, 0.3424, 0.5498], ["O", 0.4349, 0.2346, 0.949], ["O", 0.3676, 0.3675, 0.6349], ["Sc", 0.7561, 0.8221, 0.6127], ["O", 0.277, 0.5701, 0.8683], ["O", 0.0927, 0.6437, 0.4386], ["O", 0.0406, 0.7521, 0.6209], ["O", 0.2193, 0.159, 0.8087], ["N", 0.6234, 0.4118, 0.8832], ["O", 0.2252, 0.3469, 0.5671], ["N", 0.039, 0.6647, 0.8559], ["Sc", 0.89, 0.0773, 0.6079], ["Sc", 0.2303, 0.4911, 0.6133], ["O", 0.9173, 0.0564, 0.7495], ["Sc", 0.2306, 0.6682, 0.5348], ["N", 0.8786, 0.6, 0.7616], ["O", 0.0052, 0.0125, 0.8278], ["O", 0.3396, 0.5912, 0.7821], ["Sc", 0.6135, 0.3346, 0.822], ["O", 0.0312, 0.0532, 0.5665], ["O", 0.4612, 0.9278, 0.4843], ["Si", 0.8899, 0.3773, 0.5046], ["Si", 0.7694, 0.4505, 0.8976], ["Si", 0.3378, 0.8941, 0.5105], ["N", 0.6889, 0.3774, 0.6327], ["O", 0.5718, 0.1503, 0.8331], ["N", 0.8336, 0.6568, 0.596], ["Sc", 0.6817, 0.34, 0.5666], ["O", 0.1107, 0.9168, 0.7731], ["O", 0.0277, 0.0357, 0.4833], ["O", 0.6902, 0.1368, 0.7599], ["O", 0.4763, 0.6836, 0.8741], ["O", 0.3005, 0.778, 0.917], ["O", 0.8874, 0.8315, 0.8813], ["O", 0.9585, 0.3106, 0.6129], ["O", 0.7868, 0.5697, 0.8668], ["N", 0.2223, 0.2697, 0.4889], ["O", 0.4781, 0.6923, 0.7301], ["O", 0.1739, 0.4034, 0.6716], ["N", 0.0524, 0.8216, 0.7005], ["Si", 0.6821, 0.0965, 0.8077], ["Si", 0.1629, 0.8881, 0.7262], ["N", 0.9742, 0.274, 0.9662], ["O", 0.7987, 0.1553, 0.8289], ["N", 0.3617, 0.5713, 0.5708], ["Sc", 0.9659, 0.6636, 0.4861], ["Sc", 0.2839, 0.1646, 0.9124], ["Si", 0.3104, 0.3574, 0.6812], ["Si", 0.9699, 0.4061, 0.5757], ["Si", 0.08, 0.7101, 0.6667], ["Sc", 0.7564, 0.0469, 0.7068], ["O", 0.3754, 0.9697, 0.7916], ["O", 0.7586, 0.7276, 0.6718], ["O", 0.6867, 0.73, 0.8098], ["O", 0.2186, 0.0158, 0.7134], ["Sc", 0.5857, 0.0506, 0.6194], ["N", 0.8834, 0.8382, 0.7851], ["Si", 0.7196, 0.238, 0.6481], ["Sc", 0.0006, 0.3094, 0.6728], ["Si", 0.9721, 0.2417, 0.9142], ["O", 0.4446, 0.3063, 0.7982]]}, "definitions": "The barrier for holes is the channel's valence edge less the insulator's, and that for electrons is the insulator's conduction edge less the channel's. By our own rule, the glass's valence edge passes over one filled level for every 20 anions, which in oxides usually puts it 0.2 to 0.7 eV under the highest, and with nitrogen can put it further. Its conduction edge passes over up to as many empty levels that are spread over fewer than ten atoms.", "run_times": ["r²SCAN and HSE06 on the channel's crystal in our DFT code (8 atoms): 227 s on 16 vCPUs (AMD EPYC).", "melt, quench and vibrations of the glass with PET-MAD, 6 runs (112 atoms): 1,580 to 2,376 s each on 4 vCPUs (AMD EPYC, Intel Xeon).", "r²SCAN relaxation of the glass in our DFT code, 6 runs (112 atoms): 109 to 357 s each on 16 vCPUs (AMD EPYC, Intel Xeon).", "levels of the glass in our DFT code, once with HSE06 and twice with dielectric-dependent PBE0, 6 runs (112 atoms): 243 to 431 s each on 16 vCPUs (AMD EPYC, Intel Xeon).", "melt and quench of the insulator on the channel with PET-MAD, 10 runs (238 atoms): 592 to 5,732 s each on 16 vCPUs (AMD EPYC, Intel Xeon).", "r²SCAN relaxation of the stack in our DFT code, 10 runs (238 atoms): 177 to 465 s each on 16 vCPUs (AMD EPYC, Intel Xeon)."]}